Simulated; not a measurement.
{"formula": "MgO", "crystal": "MgO", "space_group": "Fm-3m", "property": "how much a point defect lowers the lattice thermal conductivity", "of": {"defect": "As between the atoms", "charge": 3, "unpaired_electrons": 0, "masses_amu": {"As": 74.9}, "1e20_per_cm3_as_percent_of_the_atoms": 0.092}, "series": ["Defects between the atoms in MgO, at a charge of +3, as scatterers of heat", "As between the atoms in MgO, at each charge, as a scatterer of heat", "As between the atoms in different crystals, at a charge of +3, as a scatterer of heat"], "method": {"programs": "VASP 6.6.1 for the forces, phono3py 4.13 for three-phonon scattering and the Boltzmann equation, FourPhonon 1.3 for four-phonon scattering, and our own scripts for the sum over the three lowest branches, isotope scattering (by Tamura's formula), relaxations, force constants and T-matrix", "steps": ["The defect's spin and starting structure were taken from a separate search of ours in VASP, among several structures. By that search's energies in r²SCAN, set against HSE06's band edges, this is its stable charge for Fermi levels from 0.04 to 3.31 eV above the valence-band top, in a gap of 6.54 eV.", "It was relaxed in r²SCAN in supercells of 64 and 216 sites, and from r²SCAN's structure in HSE06 and in PBEsol in 64, each at that method's own lattice constants, in a uniform background charge. Since one k-point can distort a defect in the small supercell, r²SCAN relaxed it there with 4 symmetric ones, and the force that one alone then leaves was taken out of the other two methods' relaxations. Its distances and stretching constants are given for the large supercell in r²SCAN, and for the small one in the other two.", "In each of those, force constants were calculated for the guest and its first neighbours, and for any far-moved or spin-bearing atoms and their neighbours, by moves of ±0.02 Å, with symmetry used for equivalent atoms. In r²SCAN's small supercell that was done for the nearest 31 atoms, out to about the second neighbours, and every method takes the outer ones' part from there. HSE06 and PBEsol take the change from the small supercell to the large one from r²SCAN. Further out, to about 8 Å, the change in the force constants comes from the defect's strain and the pure crystal's third-order constants.", "Each phonon's rate of scattering is the T-matrix's, which holds to all orders for one defect in an endless crystal (after Mingo and others, 2010). It's averaged over the defect's orientations, multiplied by the concentration, and added to the phonon's other rates. A rate that is given for a frequency is a weighted mean over the phonons within about 12% of it, each scaled to it as the fourth power (or within about 20% and as the square, for the pure crystal's). So near a sharp resonance it can be far from the rate at that very frequency. Mass and bonds interfere, so their separate parts don't add up to the whole. A resonance here is a frequency at which one scattering channel's phase shift rises through an odd multiple of π/2, where that channel scatters as strongly as it can. It may be sharp or very broad, and is counted only if the shift goes on by at least 0.1π before it falls back. The shifts are found with the crystal's spectrum smoothed over about 0.2% of its highest frequency, so a resonance that needs a sharper feature of that spectrum, such as a flat band's edge, isn't counted. In 200 tests on coarser grids of frequencies and wavevectors, 96% gave the same result within 3%. In the others the lowest resonance moved by up to 60%, or was found on only one grid.", "The pure crystal was relaxed in each method, at 0 K and with no thermal expansion. HSE06's was relaxed in r²SCAN with the hybrid's change in the forces and stress added, as found in a supercell of 64 atoms.", "Its harmonic force constants come from moving each atom by ±0.02 Å, in r²SCAN in a supercell of 216 atoms. HSE06's and PBEsol's are those, plus the method's own difference from r²SCAN in 64 atoms. Each supercell has one k-point, away from Γ, and a cutoff of 420 eV. The dipoles' long-range part has VASP's Born charges in PBEsol, and the electronic permittivity in r²SCAN from our DFT code. It's multiplied by 1.01 in HSE06 and 0.92 in PBEsol, as fitted to their distant force constants.", "Its third- and fourth-order constants were fitted to the forces in small, randomly shaken supercells, in r²SCAN and in PBEsol. HSE06 has no fit of its own. It takes r²SCAN's, with the third order multiplied by 0.98, the ratio of the two methods' cubic forces in one shaken supercell.", "The conductivity is the lattice's alone, with three-phonon, four-phonon and natural isotope scattering, and is a mean over directions unless one is named. Relaxation times were summed over a mesh of 29,791 wavevectors, except in the three lowest branches, which our own script summed over 6,000 distinct ones that crowd towards Γ. There the three- and four-phonon rates are interpolated, with the three-phonon ones near Γ calculated on meshes two and four times as fine. For longer waves than were calculated, both are taken to fall as the square of the frequency. What the full solution of the Boltzmann equation adds to the relaxation times' result was taken from a mesh of 9,261 wavevectors, and the tunnelling between branches was added."], "known_error": "This method missed our pass mark against measurements at 300 K. For 11 impurities that give few free carriers, r²SCAN's added thermal resistivity is typically off by a factor of 1.6, either way, where the mark was 1.5. The worst three are off by 2.5 to 3, and the conductivity itself typically by 22%. Of 21 pairs of their samples that differ clearly, 15 are in the right order. A twelfth impurity gave no result. No oxide or interstitial is in that check. It's much worse for dopants that give free carriers. For five in Si, 3C-SiC and GaN, the measured added resistivity is typically four times r²SCAN's, and can be far more, probably because the carriers' own scattering is left out. So these values aren't those of a crystal with that many free carriers. The change in the force constants is cut off beyond the nearest atoms, in every method alike. Against r²SCAN's own forces for a frozen sound wave, on ten dopants, that put the bonds' part of the scattering off by about 10% in the middle of the acoustic band, and by a typical factor of 1.5 (2.7 at worst) at the lowest frequencies tested, either way. Against published calculations of 12 defects, r²SCAN's added resistivity is within 40% for nine. For three shallow dopants it's about two to four times smaller than theirs, which we haven't explained."}, "results": {"r²SCAN": {"mean_conductivity_at_300_K_without_free_carriers_W_per_m_K": {"pure": 50.4, "1e17 per cm³": 50.3, "1e18 per cm³": 49.7, "1e19 per cm³": 45.0, "1e20 per cm³": 26.1, "1e21 per cm³": 8.21}, "defects_per_cm3_that_lower_it_by": {"a tenth": 9.3e+18, "half": 1.1e+20}, "with_1e20_defects_per_cm3": {"fall_at_300_K_percent": 48, "added_thermal_resistivity_at_300_K_m_K_per_kW": 19, "conductivity_at_300_K_with_part_of_the_scattering_W_per_m_K": {"the change of the bonds alone, as if the guest had no mass": 27.5}, "other_conductivities_W_per_m_K": {"at 200 K": {"pure": 81.8, "with_defects": 32.6}, "at 400 K": {"pure": 36.0, "with_defects": 21.7}, "at 600 K": {"pure": 22.3, "with_defects": 15.9}, "with boundaries that limit free paths to 20 nm, at 300 K": {"pure": 19.7, "with_defects": 12.6}, "with boundaries that limit free paths to 100 nm, at 300 K": {"pure": 32.9, "with_defects": 17.4}, "with boundaries that limit free paths to 1000 nm, at 300 K": {"pure": 44.2, "with_defects": 21.9}}, "below_which_half_of_the_heat_is_carried_by_relaxation_times_at_300_K": {"frequency_THz": {"pure": 6.9}, "free_path_nm": {"pure": 33}}, "mean_scattering_rates_of_phonons_at_300_K_per_ns": {"2 THz": {"by_the_defects": 30, "by_their_bonds_alone": 28, "in_the_pure_crystal": 55}, "3 THz": {"by_the_defects": 190, "by_their_bonds_alone": 170, "in_the_pure_crystal": 140}, "4 THz": {"by_the_defects": 430, "by_their_bonds_alone": 310, "in_the_pure_crystal": 300}, "6 THz": {"by_the_defects": 410, "by_their_bonds_alone": 380, "in_the_pure_crystal": 330}, "8 THz": {"by_the_defects": 310, "by_their_bonds_alone": 300, "in_the_pure_crystal": 370}, "12 THz": {"by_the_defects": 360, "by_their_bonds_alone": 360, "in_the_pure_crystal": 540}}}, "lowest_resonance": {"frequency_THz": 4.3}, "the_guest's_neighbours": [{"to": "3 O", "distance_Å": 1.79, "stretching_constant_eV_per_Å2": 18.5}, {"to": "1 Mg", "distance_Å": 2.22, "stretching_constant_eV_per_Å2": 16.6}], "principal_stiffnesses_against_moving_that_atom_alone_eV_per_Å2": {"As": [30.1, 30.1, 42.5]}}, "HSE06": {"mean_conductivity_at_300_K_without_free_carriers_W_per_m_K": {"pure": 51.2, "1e17 per cm³": 51.2, "1e18 per cm³": 50.6, "1e19 per cm³": 45.6, "1e20 per cm³": 26.0, "1e21 per cm³": 8.03}, "defects_per_cm3_that_lower_it_by": {"a tenth": 9e+18, "half": 1e+20}, "with_1e20_defects_per_cm3": {"fall_at_300_K_percent": 49, "added_thermal_resistivity_at_300_K_m_K_per_kW": 19, "conductivity_at_300_K_with_part_of_the_scattering_W_per_m_K": {"the change of the bonds alone, as if the guest had no mass": 27.5}, "other_conductivities_W_per_m_K": {"at 200 K": {"pure": 83.3, "with_defects": 32.2}, "at 400 K": {"pure": 36.7, "with_defects": 21.7}, "at 600 K": {"pure": 22.6, "with_defects": 15.9}, "with boundaries that limit free paths to 20 nm, at 300 K": {"pure": 19.8, "with_defects": 12.6}, "with boundaries that limit free paths to 100 nm, at 300 K": {"pure": 33.2, "with_defects": 17.3}, "with boundaries that limit free paths to 1000 nm, at 300 K": {"pure": 44.8, "with_defects": 21.7}}, "below_which_half_of_the_heat_is_carried_by_relaxation_times_at_300_K": {"frequency_THz": {"pure": 6.8}, "free_path_nm": {"pure": 34}}, "mean_scattering_rates_of_phonons_at_300_K_per_ns": {"2 THz": {"by_the_defects": 37, "by_their_bonds_alone": 35, "in_the_pure_crystal": 53}, "3 THz": {"by_the_defects": 230, "by_their_bonds_alone": 210, "in_the_pure_crystal": 130}, "4 THz": {"by_the_defects": 460, "by_their_bonds_alone": 330, "in_the_pure_crystal": 290}, "6 THz": {"by_the_defects": 390, "by_their_bonds_alone": 360, "in_the_pure_crystal": 330}, "8 THz": {"by_the_defects": 310, "by_their_bonds_alone": 300, "in_the_pure_crystal": 370}, "12 THz": {"by_the_defects": 370, "by_their_bonds_alone": 370, "in_the_pure_crystal": 540}}}, "lowest_resonance": {"frequency_THz": 4.3}, "the_guest's_neighbours": [{"to": "3 O", "distance_Å": 1.78, "stretching_constant_eV_per_Å2": 18.9}, {"to": "1 Mg", "distance_Å": 2.21, "stretching_constant_eV_per_Å2": 17.6}], "principal_stiffnesses_against_moving_that_atom_alone_eV_per_Å2": {"As": [31.8, 31.8, 43.5]}}, "PBEsol": {"mean_conductivity_at_300_K_without_free_carriers_W_per_m_K": {"pure": 50.5, "1e17 per cm³": 50.5, "1e18 per cm³": 49.9, "1e19 per cm³": 44.9, "1e20 per cm³": 25.2, "1e21 per cm³": 7.54}, "defects_per_cm3_that_lower_it_by": {"a tenth": 8.9e+18, "half": 1e+20}, "with_1e20_defects_per_cm3": {"fall_at_300_K_percent": 50, "added_thermal_resistivity_at_300_K_m_K_per_kW": 20, "conductivity_at_300_K_with_part_of_the_scattering_W_per_m_K": {"the change of the bonds alone, as if the guest had no mass": 26.7}, "other_conductivities_W_per_m_K": {"at 200 K": {"pure": 81.1, "with_defects": 30.8}, "at 400 K": {"pure": 36.2, "with_defects": 21.2}, "at 600 K": {"pure": 22.3, "with_defects": 15.6}, "with boundaries that limit free paths to 20 nm, at 300 K": {"pure": 20.0, "with_defects": 12.6}, "with boundaries that limit free paths to 100 nm, at 300 K": {"pure": 33.5, "with_defects": 17.3}, "with boundaries that limit free paths to 1000 nm, at 300 K": {"pure": 44.8, "with_defects": 21.5}}, "below_which_half_of_the_heat_is_carried_by_relaxation_times_at_300_K": {"frequency_THz": {"pure": 6.9}, "free_path_nm": {"pure": 30}}, "mean_scattering_rates_of_phonons_at_300_K_per_ns": {"2 THz": {"by_the_defects": 45, "by_their_bonds_alone": 42, "in_the_pure_crystal": 55}, "3 THz": {"by_the_defects": 280, "by_their_bonds_alone": 240, "in_the_pure_crystal": 150}, "4 THz": {"by_the_defects": 520, "by_their_bonds_alone": 350, "in_the_pure_crystal": 290}, "6 THz": {"by_the_defects": 350, "by_their_bonds_alone": 320, "in_the_pure_crystal": 310}, "8 THz": {"by_the_defects": 290, "by_their_bonds_alone": 290, "in_the_pure_crystal": 350}, "12 THz": {"by_the_defects": 380, "by_their_bonds_alone": 380, "in_the_pure_crystal": 550}}}, "lowest_resonance": {"frequency_THz": 4.0}, "the_guest's_neighbours": [{"to": "3 O", "distance_Å": 1.81, "stretching_constant_eV_per_Å2": 15.9}, {"to": "1 Mg", "distance_Å": 2.21, "stretching_constant_eV_per_Å2": 16.5}], "principal_stiffnesses_against_moving_that_atom_alone_eV_per_Å2": {"As": [27.2, 27.2, 38.6]}}}, "agreement": "At 300 K, 1e20 of these defects per cm³ lower the mean conductivity by 48% in r²SCAN, 49% in HSE06 and 50% in PBEsol. So the methods agree closely on the added resistivity, whose largest value is 1.07 times the smallest. The lowest resonance is at 4.3 THz in r²SCAN, 4.3 THz in HSE06 and 4.0 THz in PBEsol.", "structure": {"host": {"cell_in_Å": {"r²SCAN": {"a": 4.193}, "HSE06": {"a": 4.197}, "PBEsol": {"a": 4.208}}, "sites_in_r²SCAN": [["Mg", "4a", 0.0, 0.0, 0.0], ["O", "4b", 0.5, 0.5, 0.5]], "starting_structure": "a measured one from the Crystallography Open Database"}, "the_guest's_place_in_r²SCAN_as_fractions_of_the_cell": [0.089, 0.09, 0.911], "nearby_atoms_in_r²SCAN_in_Å_from_the_guest_with_x_along_a_and_y_in_the_plane_of_a_and_b": [["As", 0.0, 0.0, 0.0], ["O", -0.23, 1.75, 0.23], ["O", 1.75, -0.23, 0.23], ["O", -0.23, -0.23, -1.76], ["Mg", -1.28, -1.28, 1.28], ["O", -0.38, -0.38, 2.65], ["O", -2.65, -0.38, 0.38], ["O", -0.38, -2.65, 0.38], ["Mg", 1.9, 1.9, 0.36], ["Mg", -0.36, 1.9, -1.9], ["Mg", 1.9, -0.36, -1.9], ["O", 1.74, 1.74, -1.74], ["Mg", -2.58, -0.37, -1.73], ["Mg", 1.73, -0.37, 2.58], ["Mg", 1.73, -2.58, 0.37], ["Mg", -0.37, -2.58, -1.73], ["Mg", -2.58, 1.73, 0.37], ["Mg", -0.37, 1.73, 2.58]]}, "notes": {"on all the methods": ["These values are for this defect alone, spread at random, with no clusters or precipitates. The higher concentrations may be far more than the crystal can dissolve.", "A charged defect comes with free carriers or with other defects that balance its charge, and their own scattering is left out, as is any heat that carriers conduct. For a shallow dopant, the free carriers can scatter more than the dopant does.", "The charge's pull on the ions is included only within the supercell. In 16 tests in r²SCAN, carrying it on to 11 Å by Coulomb's law typically raised the added resistivity by about 10% (from −4 to +21%), so it's probably a little low here, unless other charges screen that pull. The rates at the lowest frequencies typically rose by half, and at most nearly threefold, while some others fell. In 56 more tests it moved the lowest resonance by over 10% in about a tenth, and at most by a factor of two.", "Spin–orbit coupling is left out.", "In r²SCAN, the added resistivity at 1e20 per cm³ changes by 0.78% without the finest mesh of wavevectors, by relaxation times, and by 2.7% if the second neighbours' own force constants come from the strain alone.", "The pure crystal's own force constants and scattering rates were calculated once beforehand, in 138 core-hours, which the runs below leave out.", "VASP prints its BRMIX warning once in a charged cell's first, rough run, since that starts from neutral atoms' density. That one is harmless."]}, "run_times": ["r²SCAN relaxation in VASP, 2 runs (65 to 217 atoms): 381 to 1,495 s each on 32 vCPUs (AMD EPYC, Intel Xeon).", "r²SCAN relaxation in VASP (65 atoms): 40 s on 16 vCPUs (AMD EPYC).", "r²SCAN force constants in VASP (65 atoms): 1,618 s on 16 vCPUs (Intel Xeon).", "the change in the force constants, and the supercell's stability, 4 runs: 1 to 2 s each on 4 vCPUs (AMD EPYC, Intel Xeon).", "r²SCAN force constants in VASP, 4 runs (217 atoms): 1,885 to 3,939 s each on 32 vCPUs (AMD EPYC, Intel Xeon).", "the T-matrix, and the Boltzmann equation in phono3py, 3 runs: 426 to 666 s each on 16 vCPUs (AMD EPYC, Intel Xeon).", "the scattering's phase shifts, for any resonances, 3 runs: 82 to 91 s each on 16 vCPUs (AMD EPYC, Intel Xeon).", "HSE06 relaxation in VASP (65 atoms): 326 s on 16 vCPUs (Intel Xeon).", "HSE06 force constants in VASP (65 atoms): 2,715 s on 16 vCPUs (AMD EPYC).", "PBEsol relaxation in VASP (65 atoms): 69 s on 16 vCPUs (AMD EPYC).", "PBEsol force constants in VASP (65 atoms): 722 s on 16 vCPUs (AMD EPYC)."]}